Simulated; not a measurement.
{"formula": "Pd6B", "space_group": "Fddd", "property": "plasma frequency and Fermi velocity", "method": {"name": "r²SCAN", "program": "The DFT code and BoltzTraP2 26.3.1", "known_error": "In our tests on 28 metals, its plasma frequencies missed the measured ones by 13% in the median and were mostly too high, most of all in the magnets Fe and FeSn, at 1.7 and 2.6 times the measured."}, "notes": ["BoltzTraP2 interpolated the bands from 8685 irreducible k-points. The sums over the Fermi surface are at 300 K, without spin–orbit coupling. The plasma frequency is Drude's, unscreened. All electrons are taken to have one mean free path λ, which isn't calculated. Correlations that make electrons heavier are left out."], "values": {"plasma_frequency_eV": 5.13, "rms_fermi_velocity_1e5_m_per_s": 5.12, "resistivity_times_mean_free_path_1e-16_ohm_m2": 11.9, "lowest_plasma_frequency_eV": 5.04, "highest_plasma_frequency_eV": 5.26, "resistivity_times_mean_free_path_along_best_axis_1e-16_ohm_m2": 11.9, "resistivity_times_mean_free_path_along_worst_axis_1e-16_ohm_m2": 11.9}, "structure": {"origin_choice": 2, "cell": {"a": 5.707, "b": 8.013, "c": 17.149}, "sites": [["Pd", "16f", 0.125, 0.3811, 0.125], ["Pd", "32h", 0.1202, 0.3747, 0.7896], ["B", "8a", 0.125, 0.125, 0.125]], "relaxed_in": "r²SCAN", "starting_structure": "a calculated one from the Materials Project"}, "ground_state": {"method": "r²SCAN", "program": "dft", "energy_above_hull_meV_per_atom": 0, "magnetic_order": "none"}, "notes_on_the_results": {"notes": ["The plasma frequency is 5.26 eV along c, 5.09 along a and 5.04 along b, with a root mean square of 5.13. On their own k-mesh, these sums have 0.54 states per eV and atom at the Fermi level."]}, "run_times": {"this_property": ["r²SCAN single point with band energies, 28 runs (14 atoms, 256 k-points): from 12 s (bands at 77 k-points) to 41 s (bands at 668 k-points) on 16 vCPUs (AMD EPYC), summing to 15 min.", "BoltzTraP2, band interpolation and Boltzmann transport, 4 runs (14 atoms, 15 bands): from 10 s (77 irreducible k-points) to 20 s (1,263 irreducible k-points) on 4 vCPUs (AMD EPYC), summing to 58 s.", "BoltzTraP2, band interpolation and Boltzmann transport, 2 runs (14 atoms, 15 bands): 47 s (3,312 irreducible k-points) and 4.2 min (8,685 irreducible k-points) on 32 vCPUs (Intel Xeon).", "Together these used 6.7 vCPU-hours."]}}